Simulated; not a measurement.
{"formula": "ZrTiNi", "space_group": "Pnma", "property": "relaxed structure and formation energy", "method": {"name": "r²SCAN", "program": "dft", "known_error": "On alloys and other crystals with few anions or none in our tests, it missed measured formation enthalpies by 0.05 eV per atom and volumes by 1.5% on average. Its competing phases and elements may have used any of our builds. Put on one zero, their energies agreed within 0.13 meV per atom in nine of ten, but about one magnetic run in fifty ended in another state."}, "notes": ["A learned potential took the relaxation's first steps, and DFT finished it. No distortion of lower symmetry was looked for, except any that an order of spins or orbitals brings, so the crystal may be unstable against one.", "The hull is built from a list of measured and predicted phases of these elements, in the same method. Most of those were relaxed by a learned potential and then loosely by DFT, which in a few left the potential's cell as it was.", "In our tests the cohesive energies of 22 transition metals missed by 0.4 eV per atom on average, and a compound carries its elements' errors in proportion.", "The states at the Fermi level are averaged over about 0.1 eV.", "The formation energy is relative to ω-Zr (lower in r²SCAN than its usual form), ω-Ti (lower in r²SCAN than its usual form) and ferromagnetic fcc Ni."], "structure": {"cell": {"a": 6.867, "b": 4.168, "c": 7.057}, "sites": [["Zr", "4c", 0.0314, 0.25, 0.1674], ["Ti", "4c", 0.1437, 0.25, 0.5829], ["Ni", "4c", 0.2887, 0.25, 0.9025]], "relaxed_in": "r²SCAN", "before_relaxation": {"source": "a guess, made by putting other elements into another crystal's structure, and relaxing or resizing it with learned potentials", "space_group": "Pnma", "cell": {"a": 6.84, "b": 4.156, "c": 7.099}, "sites": [["Zr", "4c", 0.0288, 0.25, 0.1634], ["Ti", "4c", 0.1436, 0.25, 0.5785], ["Ni", "4c", 0.287, 0.25, 0.897]]}}, "values": {"formation_energy_eV_per_atom": -0.313, "energy_above_hull_meV_per_atom": 0, "cohesive_energy_eV_per_atom": 5.32, "band_gap_eV": 0.0, "states_at_fermi_level_per_eV_per_atom": 0.82, "unenhanced_sommerfeld_coefficient_mJ_per_K2_per_mol_of_atoms": 1.93, "density_g_per_cm3": 6.5, "volume_Å3_per_atom": 16.83, "magnetic_order": "none", "dimensions_of_bonding": 3, "is_polar": false, "nearest_neighbours_Å": {"Ti–Ni": 2.44, "Zr–Ni": 2.57}, "neighbours": {"Zr": "5 Ni (1 at 2.57, 2 at 2.94 and 2 at 3.07 Å), 6 Ti at 2.98 to 3.19 Å and 4 Zr (2 at 3.18 and 2 at 3.63 Å) [1 more Ni at 3.46 Å]", "Ti": "4 Ni (1 at 2.44, 1 at 2.47 and 2 at 2.49 Å), 6 Zr at 2.98 to 3.19 Å and 2 Ti at 3.10 Å", "Ni": "4 Ti (1 at 2.44, 1 at 2.47 and 2 at 2.49 Å) and 5 Zr (1 at 2.57, 2 at 2.94 and 2 at 3.07 Å)"}, "shortest_distances_of_other_pairs_Å": {"Ni–Ni": 3.83}, "lowest_mixture_of_other_formulas": [{"formula": "ZrNi", "space_group": "Cmcm", "share_of_atoms": 0.667, "formation_energy_eV_per_atom": -0.456, "structure_is_from": "the Materials Project"}, {"formula": "Ti", "share_of_atoms": 0.333}], "energy_above_that_mixture_meV_per_atom": -9}, "notes_on_the_results": {"notes": ["Another structure of this formula, one from Alexandria in space group P4/nmm, lies 16 meV per atom above the crystal.", "The relaxed crystal is itself among the listed phases, one built by analogy with a form of ZrNiSi.", "No lower state came from starting with parallel or opposed spins."]}, "run_times": {"relaxation_and_ground_state": ["The learned potential PET-OMat, first guess at the structure, which DFT may not use (12 atoms): 15 s on 4 vCPUs (AMD EPYC).", "r²SCAN single point, 3 runs (12 atoms): from 17 s (224 k-points, light settings) to 22 s (54 k-points, spin-polarised) on 4 vCPUs (AMD EPYC), summing to 58 s.", "r²SCAN single point, 9 runs: from 8 s (12 atoms, 224 k-points, spin-polarised, light settings) to 40 s (24 atoms, 120 k-points, spin-polarised, light settings) on 16 vCPUs (AMD EPYC), summing to 3.0 min.", "r²SCAN relaxation (12 atoms, 180 k-points, 6 steps): 14 s on 16 vCPUs (AMD EPYC).", "r²SCAN single point with band energies (12 atoms, 224 k-points, bands at 204 k-points): 16 s on 16 vCPUs (AMD EPYC).", "Together these used 61 vCPU-minutes."]}}